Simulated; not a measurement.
{"formula": "Ca5(PO4)3F", "space_group": "P6_3/m", "property": "the elastic constants, and the bulk, shear and Young's moduli", "method": {"name": "small strains, starting from the crystal as relaxed in revTPSS", "program": "VASP 6.6.1", "run_in": "revTPSS", "as_run": ["VASP strained the relaxed crystal, in revTPSS."], "in_general": "The cell is strained slightly along each independent direction, its atoms are relaxed, and the elastic constants are read from the stresses, in the ground state's own method and magnetic order. The moduli are Hill's means for a dense polycrystal at 0 K. They say how a perfect crystal gives at first, and nothing of when it yields or breaks. Our DFT code, VASP or ABINIT gives the forces and stresses, and our own scripts fit the constants to them. Outside our DFT code they also relax the atoms, and they correct VASP's stress for its cutoff."}, "notes": ["VASP strained the relaxed crystal, in revTPSS."], "structure": {"cell": {"a": 9.39, "c": 6.896}, "sites": [["Ca", "4f", "1/3", "2/3", 0.0005], ["Ca", "6h", 0.0047, 0.2474, 0.25], ["P", "6h", 0.399, 0.3686, 0.25], ["O", "6h", 0.1577, 0.6723, 0.25], ["O", "6h", 0.5331, 0.1233, 0.25], ["O", "12i", 0.0862, 0.3417, 0.5694], ["F", "2a", 0, 0, 0.25]], "relaxed_in": "revTPSS", "starting_structure": "a measured one from the Crystallography Open Database"}, "values": {"bulk_modulus_in_GPa": 87, "shear_modulus_in_GPa": 44, "Young's_modulus_in_GPa": 112}, "notes_on_the_results": {"notes": ["Elastic constants in GPa (atoms relaxed under strains of about 1%, x along a and y in the plane of a and b): C₁₁ = 141, C₁₂ = 42.7, C₁₃ = 62.3, C₃₃ = 179, C₄₄ = 37.1.", "A polycrystal, by Hill's mean: bulk modulus 87.0 GPa, shear modulus 43.6 GPa, Young's modulus 112 GPa, Poisson's ratio 0.29."]}, "run_times": {"this_calculation": ["The learned potential PET-OMat, finite-difference Hessian to precondition DFT's relaxation, 5 runs (42 atoms): 13 to 20 s each on 4 vCPUs (AMD EPYC), summing to 80 s.", "VASP, revTPSS relaxation in a fixed cell for the elastic constants, 3 runs (42 atoms, 45 k-points): from 13 min (3 steps) to 17 min (4 steps) on 16 vCPUs (AMD EPYC), summing to 43 min.", "VASP, revTPSS relaxation in a fixed cell for the elastic constants, 2 runs (42 atoms, 45 k-points): 75 min (11 steps) and 2.0 h (5 steps) on 32 vCPUs.", "Together these used 114 vCPU-hours."]}}